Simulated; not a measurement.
{"formula": "TmIn3", "space_group": "Pm-3m", "property": "relaxed structure and ground state", "method": {"name": "vdW-DF2", "program": "VASP 6.6.1", "in_general": "The crystal is relaxed with density functional theory in VASP, a plane-wave PAW code, using vdW-DF2, a nonlocal van der Waals functional, with spin. DFT starts from a learned potential's guess (PET-MAD or PET-OMat) where that lies near the starting structure, and from the starting structure too where the guess goes far. A few collinear magnetic orders are tried wherever a moment survives, and the relaxation keeps the starting symmetry unless such an order lowers it. All this is at 0 K, for perfectly ordered crystals, without zero-point energy, spin–orbit coupling or a Hubbard U. VASP gives the energies, forces and stresses, and our own optimiser moves the atoms and the cell, with the stress corrected for the finite cutoff.", "caveats": ["Holding 4f in the core can leave false steps in formation energy against La and Lu, which keep it in the valence. We haven't measured them in vdW-DF2. A frozen 4f shell overstates the lanthanides' contraction. In our r²SCAN tests against measured cells, insulators' volumes were typically 2% too large with Pr or Nd and 1 to 2% too small with Dy to Tm, against 0.5% too large with Y, La or Lu.", "Our PAW files hold the 4f electrons of Tm in the core, as those of a trivalent ion, so its 4f moments and levels are left out unless a method treats that shell by name."]}, "notes": ["Tm is calculated as trivalent, with its 4f electrons held in the core, so their moment and levels are left out.", "Holding 4f in the core can leave false steps in formation energy against La and Lu, which keep it in the valence. We haven't measured them in vdW-DF2. A frozen 4f shell overstates the lanthanides' contraction. In our r²SCAN tests against measured cells, insulators' volumes were typically 2% too large with Pr or Nd and 1 to 2% too small with Dy to Tm, against 0.5% too large with Y, La or Lu."], "structure": {"cell": {"a": 4.795}, "sites": [["Tm", "1a", 0, 0, 0], ["In", "3c", 0, 0.5, 0.5]], "relaxed_in": "vdW-DF2", "starting_structure": "a measured one from the Crystallography Open Database", "before_relaxation": {"space_group": "Pm-3m", "cell": {"a": 4.549}, "sites": [["Tm", "1a", 0, 0, 0], ["In", "3c", 0, 0.5, 0.5]]}}, "values": {"volume_Å3_per_atom": 27.55, "density_g_per_cm3": 7.73, "formation_energy_eV_per_atom": -0.203, "band_gap_eV": 0.0, "magnetic_order_without_4f_moments": "none"}, "measured": ["Measured at an unlisted temperature: a = 4.549 Å (Yatsenko et al., Journal of the Less-Common Metals 90, 95, 1983; COD 1539395). The relaxed volume is 17.1% larger."], "notes_on_the_results": {"notes": ["Relaxed TmIn₃: space group Pm-3m, 4 atoms in the primitive cell, 27.55 Å³ per atom, 7.73 g/cm³", "Neighbours: Tm has 12 In at 3.39 Å [cuboctahedron]. In has 4 Tm at 3.39 Å and 8 In at 3.39 Å [cuboctahedron].", "Formation energy: −0.203 eV per atom, from hcp Tm (space group P6_3/mmc) and tetragonal In (space group I4/mmm).", "Magnetism: no moments survive from a start with parallel spins. Tm's 4f moment is left out, since its 4f electrons are held in the core.", "Band gap (vdW-DF2): none, so it is a metal. The density of states at the Fermi level, averaged over about 0.1 eV, is 0.52 per eV per atom."]}, "run_times": {"this_calculation": ["VASP, vdW-DF2 single point (4 atoms, 54 k-points, spin-polarised, light settings): 25 s on 16 vCPUs (AMD EPYC).", "The learned potential PET-OMat, finite-difference Hessian to precondition DFT's relaxation, 2 runs (4 atoms): 9 to 10 s each on 4 vCPUs (AMD EPYC).", "VASP, vdW-DF2 relaxation, 2 runs (4 atoms, 3 steps): 61 s (256 k-points) and 94 s (11×11×11 k-mesh) on 16 vCPUs.", "VASP, vdW-DF2 single point with band energies (4 atoms, 500 k-points, bands at 72 k-points): 41 s on 16 vCPUs (Intel Xeon).", "Together these used 60 vCPU-minutes."]}}